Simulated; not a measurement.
{"formula": "Ca3CoIn3Sn2", "space_group": "P-62m", "property": "band gap", "method": {"name": "HSE06, without phonons or spin–orbit coupling", "program": "dft", "known_error": "In our tests HSE06 closed several narrow gaps, of up to 0.3 eV, and an optical one of 0.75 eV. A zero can also be false where the real crystal has a lower symmetry."}, "notes": ["The remaining notes are on the crystal's structure and ground state.", "r²SCAN puts the magnetic metals Cr, Fe and Co too low in energy beside many of their compounds, so one that has been made can seem unstable, most of all where that element is among its competing phases."], "caution": "The crystal's structure or ground state is in some doubt; see the notes after the results.", "structure": {"cell": {"a": 8.078, "c": 3.939}, "sites": [["Ca", "3f", 0.3857, 0, 0], ["Co", "1a", 0, 0, 0], ["In", "3g", 0.7661, 0, 0.5], ["Sn", "2d", "1/3", "2/3", 0.5]], "relaxed_in": "r²SCAN", "starting_structure": "a calculated one from the Alexandria database"}, "values": {"band_gap_eV": 0.0}, "ground_state": {"method": "r²SCAN", "program": "dft", "energy_above_hull_meV_per_atom": 121, "band_gap_eV": 0.0, "band_gap_with_spin_orbit_eV": 0.0, "magnetic_order": "antiferromagnetic"}, "notes_on_the_results": {"notes": ["The remaining notes are on the crystal's structure and ground state.", "Only some starts reach its moments, and DFT often gives such a metal moments that the real one lacks, so this one's may not be real."]}, "run_times": {"this_property": ["HSE06 single point with band energies (18 atoms, 32 k-points, bands at 8 k-points, spin-polarised): 4.8 min on 16 vCPUs (Intel Xeon).", "HSE06 single point (18 atoms, 32 k-points, spin-polarised): 55 s on 16 vCPUs (AMD EPYC).", "Together these used 91 vCPU-minutes."]}}